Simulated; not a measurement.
{"series": "Ba on Al's site in different crystals, at a charge of −1, as a scatterer of heat", "what_changes": "the host, in order of its own conductivity", "about": "These values are gathered from the members' own records, and the series may have further members that aren't given here. A pair of members is compared in the methods that have both. The methods disagree on it if two put it in opposite orders, each by more than any stated margin, and it's otherwise too close to tell if one is within that margin. Signs are counted likewise. A percentage is null where the mean size is within the margin. Agreement between methods doesn't show that they're right.", "quantities": [{"quantity": "the thermal resistivity that 1e20 defects per cm³ add at 300 K, in m K/kW", "methods_and_checks": ["Each value is from VASP's force constants in that method, our T-matrix for one defect, and phono3py's Boltzmann equation, with our own sum over the three lowest branches. HSE06 and PBEsol take part of their force constants from r²SCAN, so the three aren't independent. Scattering by free carriers is left out, and for dopants that give them the measured added resistivity is typically four times r²SCAN's. For other impurities r²SCAN's is typically off by a factor of 1.6, either way. Both missed our pass mark of 1.5. Defects nearly always lower the conductivity, so the tally of signs says little here."], "members": [{"member": "Al2O3", "note": "In r²SCAN the guest has moved 0.6 Å off the site of the Al that it replaces, so it isn't a plain substitution.", "r²SCAN": 13.4, "HSE06": 13.6, "PBEsol": 13.7}, {"member": "AlN", "r²SCAN": 7.31, "HSE06": 7.34, "PBEsol": 7.88}], "agreement": {"all methods": {"on_each_member's_sign": {"agree": 2, "disagree": 0}, "on_each_pair's_order": {"agree": 1, "disagree": 0}}, "HSE06 against r²SCAN": {"on_each_member's_sign": {"agree": 2, "disagree": 0}, "on_each_pair's_order": {"agree": 1, "disagree": 0}, "mean_difference": 0.115, "mean_absolute_difference_as_percent_of_the_mean_size": 1.1, "mean_absolute_difference_in_changes_between_members_as_percent_of_their_mean_size": 2.8}, "PBEsol against r²SCAN": {"on_each_member's_sign": {"agree": 2, "disagree": 0}, "on_each_pair's_order": {"agree": 1, "disagree": 0}, "mean_difference": 0.435, "mean_absolute_difference_as_percent_of_the_mean_size": 4.2, "mean_absolute_difference_in_changes_between_members_as_percent_of_their_mean_size": 4.4}}}, {"quantity": "the fall in the conductivity, as a mean over directions, at 300 K with 1e20 defects per cm³, in per cent", "methods_and_checks": ["Each value is from VASP's force constants in that method, our T-matrix for one defect, and phono3py's Boltzmann equation, with our own sum over the three lowest branches. HSE06 and PBEsol take part of their force constants from r²SCAN, so the three aren't independent. Scattering by free carriers is left out, and for dopants that give them the measured added resistivity is typically four times r²SCAN's. For other impurities r²SCAN's is typically off by a factor of 1.6, either way. Both missed our pass mark of 1.5. Defects nearly always lower the conductivity, so the tally of signs says little here."], "members": [{"member": "Al2O3", "note": "In r²SCAN the guest has moved 0.6 Å off the site of the Al that it replaces, so it isn't a plain substitution.", "r²SCAN": 34.2, "HSE06": 33.3, "PBEsol": 33.0}, {"member": "AlN", "r²SCAN": 71.3, "HSE06": 71.1, "PBEsol": 70.8}], "agreement": {"margin": 1.0, "all methods": {"on_each_member's_sign": {"agree": 2, "disagree": 0}, "on_each_pair's_order": {"agree": 1, "disagree": 0}}, "HSE06 against r²SCAN": {"on_each_member's_sign": {"agree": 2, "disagree": 0}, "on_each_pair's_order": {"agree": 1, "disagree": 0}, "mean_difference": -0.55, "mean_absolute_difference_as_percent_of_the_mean_size": 1.0, "mean_absolute_difference_in_changes_between_members_as_percent_of_their_mean_size": 1.9}, "PBEsol against r²SCAN": {"on_each_member's_sign": {"agree": 2, "disagree": 0}, "on_each_pair's_order": {"agree": 1, "disagree": 0}, "mean_difference": -0.85, "mean_absolute_difference_as_percent_of_the_mean_size": 1.6, "mean_absolute_difference_in_changes_between_members_as_percent_of_their_mean_size": 1.9}}}, {"quantity": "the guest's mean stiffness against being moved alone, as a change in per cent from that of the atom that it replaces", "methods_and_checks": ["Each value is from VASP's force constants in that method, our T-matrix for one defect, and phono3py's Boltzmann equation, with our own sum over the three lowest branches. HSE06 and PBEsol take part of their force constants from r²SCAN, so the three aren't independent. Scattering by free carriers is left out, and for dopants that give them the measured added resistivity is typically four times r²SCAN's. For other impurities r²SCAN's is typically off by a factor of 1.6, either way. Both missed our pass mark of 1.5."], "members": [{"member": "Al2O3", "note": "In r²SCAN the guest has moved 0.6 Å off the site of the Al that it replaces, so it isn't a plain substitution.", "r²SCAN": 24.0, "HSE06": 25.0, "PBEsol": 23.0}, {"member": "AlN", "r²SCAN": -25.0, "HSE06": -24.0, "PBEsol": -25.0}], "agreement": {"margin": 2.0, "all methods": {"on_each_member's_sign": {"agree": 2, "disagree": 0}, "on_each_pair's_order": {"agree": 1, "disagree": 0}}, "HSE06 against r²SCAN": {"on_each_member's_sign": {"agree": 2, "disagree": 0}, "on_each_pair's_order": {"agree": 1, "disagree": 0}, "mean_difference": 1.0, "mean_absolute_difference_as_percent_of_the_mean_size": 4.1, "mean_absolute_difference_in_changes_between_members_as_percent_of_their_mean_size": 0.0}, "PBEsol against r²SCAN": {"on_each_member's_sign": {"agree": 2, "disagree": 0}, "on_each_pair's_order": {"agree": 1, "disagree": 0}, "mean_difference": -0.5, "mean_absolute_difference_as_percent_of_the_mean_size": 2.0, "mean_absolute_difference_in_changes_between_members_as_percent_of_their_mean_size": 2.0}}}]}